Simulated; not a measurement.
{"formula": "Ag2Nb3TeSe6", "space_group": "Amm2", "property": "relaxed structure and formation energy", "method": {"name": "r²SCAN", "program": "dft", "known_error": "On compounds other than oxides and halides in our tests, it missed measured formation enthalpies by 0.06 eV per atom and volumes by 1.6% on average. Its competing phases and elements may have used any of our builds. Put on one zero, their energies agreed within 0.13 meV per atom in nine of ten, but about one magnetic run in fifty ended in another state."}, "notes": ["A learned potential took the relaxation's first steps, and DFT finished it. No distortion of lower symmetry was looked for, except any that an order of spins or orbitals brings, so the crystal may be unstable against one.", "The values with spin–orbit coupling rest on a further run, with no atom moved. All the others leave it out.", "The hull is built from a list of measured and predicted phases of these elements, in the same method. Most of those were relaxed by a learned potential and then loosely by DFT, which in a few left the potential's cell as it was.", "In our tests the cohesive energies of 22 transition metals missed by 0.4 eV per atom on average, and a compound carries its elements' errors in proportion.", "The states at the Fermi level are averaged over about 0.1 eV.", "A label such as Nb1 counts that element's sites, in the structure's order.", "The formation energy is relative to fcc Ag, bcc Nb, trigonal Te and trigonal Se.", "Our list of phases has no other structure of this formula, so none was compared."], "values": {"formation_energy_eV_per_atom": -0.747, "energy_above_hull_meV_per_atom": 33, "cohesive_energy_eV_per_atom": 4.29, "band_gap_eV": 0.0, "states_at_fermi_level_per_eV_per_atom": 0.36, "unenhanced_sommerfeld_coefficient_mJ_per_K2_per_mol_of_atoms": 0.84, "density_g_per_cm3": 6.76, "volume_Å3_per_atom": 22.42, "magnetic_order": "none", "formation_energy_with_spin_orbit_eV_per_atom": -0.745, "band_gap_with_spin_orbit_eV": 0.0, "states_at_fermi_level_with_spin_orbit_per_eV_per_atom": 0.35, "dimensions_of_bonding": 3, "is_polar": true, "nearest_neighbours_Å": {"Nb–Se": 2.58, "Ag–Se": 2.7, "Te–Se": 2.75}, "neighbours": {"Ag": "2 Se at 2.70 Å, 2 Te at 2.90 and 3.53 Å and 3 Ag (1 at 3.43 and 2 at 3.47 Å) [AgSe₂Te₂, with angles of 87, 100, 137 and 154°; 1 more Te at 4.05 Å]", "Nb1": "6 Se (2 at 2.58 and 4 at 2.60 Å) and 6 Nb (2 at 3.41, 2 at 3.42 and 2 at 3.55 Å) [NbSe₆ trigonal prism]", "Nb2": "6 Se (2 at 2.59, 2 at 2.60 and 2 at 2.61 Å) and 6 Nb at 3.41 to 3.55 Å [NbSe₆ trigonal prism]", "Te": "2 Se at 2.75 Å and 4 Ag (2 at 2.90 and 2 at 3.53 Å)", "Se1": "3 Nb (1 at 2.58 and 2 at 2.59 Å) and 1 Te at 2.75 Å", "Se2": "3 Nb (2 at 2.60 and 1 at 2.61 Å) and 1 Ag at 2.70 Å"}, "lowest_mixture_of_other_formulas": [{"formula": "NbSe2", "space_group": "P6_3/mmc", "share_of_atoms": 0.75, "formation_energy_eV_per_atom": -1.006, "structure_is_from": "the Materials Project"}, {"formula": "Ag2Te", "space_group": "P2_1/c", "share_of_atoms": 0.25, "formation_energy_eV_per_atom": -0.103, "structure_is_from": "our own calculations"}], "energy_above_that_mixture_meV_per_atom": 33}, "structure": {"cell": {"a": 8.651, "b": 10.362, "c": 6.003}, "sites": [["Ag", "4d", 0, 0.1656, 0], ["Nb", "2b", 0.5, 0, 0.0576], ["Nb", "4e", 0.5, 0.1709, 0.5702], ["Te", "2a", 0, 0, 0.3895], ["Se", "4c", 0.3179, 0, 0.3976], ["Se", "8f", 0.3039, 0.1668, 0.9]], "relaxed_in": "r²SCAN", "before_relaxation": {"source": "a calculated one, made by putting other elements into a structure from the Materials Project or the Crystallography Open Database and relaxing it with the learned potential PET-OMat", "space_group": "Amm2", "cell": {"a": 8.687, "b": 10.492, "c": 6.056}, "sites": [["Ag", "4d", 0, 0.1556, 0], ["Nb", "2b", 0.5, 0, 0.0567], ["Nb", "4e", 0.5, 0.1717, 0.5718], ["Te", "2a", 0, 0, 0.3848], ["Se", "4c", 0.3202, 0, 0.3991], ["Se", "8f", 0.3037, 0.1669, 0.9011]]}}, "notes_on_the_results": {"notes": ["Through its 6 Se, each Nb shares edges with 6 Nb. That count leaves out Ag and Te.", "No lower state came from starting with parallel spins. The first, coarse run had moments, which died in the relaxation.", "Its Fermi level lies about 0.5 eV below a gap of about 0.4 eV, with 1 hole between them for every 12 atoms."]}, "run_times": {"relaxation_and_ground_state": ["The learned potential PET-MAD, first guess at the structure, which DFT may not use (12 atoms): 8 s on 4 vCPUs (AMD EPYC).", "r²SCAN single point, 5 runs (12 atoms): from 42 s (120 k-points, spin-polarised, light settings) to 2.9 min (48 k-points, spin-polarised) on 4 vCPUs (Intel Xeon), summing to 7.3 min.", "r²SCAN relaxation (12 atoms, 144 k-points, spin-polarised, 8 steps): 89 s on 4 vCPUs (AMD EPYC 9R45).", "r²SCAN relaxation (12 atoms, 144 k-points, spin-polarised, 7 steps): 6 s on one H100 GPU.", "r²SCAN single point with band energies (12 atoms, 180 k-points, bands at 148 k-points): 91 s on 4 vCPUs (Intel Xeon Platinum 8488C).", "r²SCAN single point with density of states (12 atoms, 90 k-points, 720-point k-mesh for the density of states): 64 s on 4 vCPUs (Intel Xeon 6975P-C).", "r²SCAN+SOC single point with density of states (12 atoms, 90 k-points, 720-point k-mesh for the density of states): 93 s on 16 vCPUs (Intel Xeon).", "Together these used 71 vCPU-minutes and 6 s of an H100."]}}